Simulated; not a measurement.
{"formula": "NbSeCl3", "space_group": "P2/c", "property": "point defect", "of": {"defect": "Se vacancy"}, "method": {"name": "DD-RSH-CAM supercell at one k-point, with the atoms held where r²SCAN+rVV10 left them after a search in PBEsol, and corrected for its size", "program": "VASP 6.6.1, with our DFT code for the band gap and the permittivities, and pydefect 0.10.1 for the correction", "known_error": "Seven anion vacancies' levels were 0.2 eV from measured ones on average."}, "notes": ["Charges from +4 to −2 were calculated, in a supercell of 80 atoms whose images lie 13.4 Å apart. There, at one mean-value k-point, away from Γ, VASP relaxed twelve defect structures with PBEsol, and then, with r²SCAN+rVV10, the best at each charge that the defect held. A relaxation stops, often at its first step in the second functional, once it is predicted to gain under 4 meV more in the first or 8 meV in the second, and that gain is counted. One that runs out of steps may have up to 50 meV left. The size correction (after Kumagai and Oba) uses a static permittivity of 4.6 to 8.7 by axis.", "Only the nearest neighbours are listed, so longer bonds may be left out."], "caution": "Some of these results are doubtful; see the notes after them.", "values": {"host_band_gap_eV": 2.67, "stable_charges": [0, -1], "transition_levels": [{"charges": "0/-1", "above_valence_band_eV": 2.25, "below_conduction_band_eV": 0.42}]}, "structure": {"cell": {"a": 6.255, "b": 6.715, "c": 11.932, "beta": 98.67}, "sites": [["Nb", "4g", 0.0732, 0.145, 0.1459], ["Se", "4g", 0.1719, 0.429, 0.3016], ["Cl", "4g", 0.1563, 0.1793, 0.5446], ["Cl", "4g", 0.2508, 0.0507, 0.8046], ["Cl", "4g", 0.3612, 0.2905, 0.0673]], "relaxed_in": "r²SCAN+rVV10", "starting_structure": "a measured one from the Crystallography Open Database"}, "ground_state": {"method": "r²SCAN+rVV10", "program": "our DFT code", "energy_above_hull_meV_per_atom": 0, "magnetic_order": "none"}, "notes_on_the_results": {"notes": ["VASP then ran DD-RSH-CAM on two of the defect's structures and on the perfect cell, with the atoms held. Those are the states that were stable in r²SCAN or might become so, and the hybrid hasn't tested any other charge. The valence-band top is the perfect cell's highest level, moved by r²SCAN's step from its k-point to the true top, and the gap of 2.7 eV is DD-RSH-CAM's by our DFT code. DD-RSH-CAM's share of exact exchange falls from 100% at short range to 21% at long range, which is the inverse of the crystal's electronic permittivity, and is half way between at 0.4 Å. Where a band edge is made of d levels whose shell isn't full, DD-RSH-CAM's gap can be far too wide: by 1 to 3 eV in the monoxides from MnO to NiO (Liu et al., 2020, J. Phys.: Condens. Matter 32, 015502). In our tests it is 0.7 eV too wide in TiO₂, whose shell is empty, and in LiCoO₂, whose cobalt has no moment, it is 6.5 eV where HSE06 gives 4.2.", "As the Fermi level rises through the gap, the defect's charge goes from 0 to −1. (0/−1) lies 2.25 eV above the valence-band top and 0.42 eV below the conduction-band bottom. No positive state was found to be stable in the gap.", "Counting from the valence-band top, the study from r²SCAN+rVV10's energies, in HSE06's gap of 1.8 eV, has no level in the gap.", "At a charge of 0, one Se atom nearby moves 1.1 Å, to lie between two empty sites, and then has 2 Nb at 2.46 Å. At a charge of −1, with one unpaired electron and 78% of the atoms' spin on one Nb, one Se atom nearby moves 1.1 Å, to lie between two empty sites, and then has 2 Nb at 2.46 Å.", "At a charge of −1, DD-RSH-CAM leaves a force of 1.0 eV/Å, net of any in the perfect cell, on an atom, so that state might gain up to some tenths of an eV by relaxing.", "The remaining notes are on the crystal's structure and ground state.", "At its size, the gap in r²SCAN+rVV10 is typically 20 to 40% too narrow, by our tests, and can be under half the real one."]}, "run_times": {"this_property": ["Our DFT code, r²SCAN DFPT permittivity and Born charges with their ground state (20 atoms, 48 k-points, further k-points of its own for the field's response): 44 s on 16 vCPUs (AMD EPYC).", "Our DFT code, RPA@r²SCAN dielectric matrix at one q-point with its ground state (20 atoms, 2 k-points, 2,067 empty bands, 150 eV screening cutoff): 1.7 min on 16 vCPUs (AMD EPYC).", "Our DFT code, DD-RSH-CAM single point (20 atoms, 36 k-points): 2.7 min on 32 vCPUs (AMD EPYC).", "Our DFT code, DD-RSH-CAM's screened stand-in single point with band energies (20 atoms, 36 k-points, bands at 2 k-points): 3.6 min on 32 vCPUs (AMD EPYC).", "Our DFT code, r²SCAN single point (20 atoms, 24 k-points): 12 s on 4 vCPUs (AMD EPYC).", "Our DFT code, r²SCAN single point (20 atoms, 90 k-points): 11 s on 16 vCPUs (AMD EPYC).", "Our DFT code, r²SCAN single point with band energies, 2 runs (20 atoms, 24 k-points): 15 s (bands at 33 k-points) and 19 s (bands at 76 k-points) on 16 vCPUs (AMD EPYC).", "Our DFT code, r²SCAN single point with band energies (20 atoms, 24 k-points, bands at 8 k-points): 16 s on 4 vCPUs (AMD EPYC).", "Our DFT code, HSE06 single point with band energies (20 atoms, 36 k-points, bands at 2 k-points): 4.6 min on 32 vCPUs (AMD EPYC).", "Our DFT code, r²SCAN single point with band energies (20 atoms, 50 k-points, bands at 4 k-points): 8 s on 16 vCPUs (AMD EPYC).", "Our DFT code, r²SCAN DFPT Γ-point phonons, permittivity and Born charges with their ground state (20 atoms, 48 k-points, further k-points of its own for the field's response): 2.5 min on 16 vCPUs (AMD EPYC).", "pydefect, finite-size charge corrections, 12 runs: 2 to 4 s each on 4 vCPUs (AMD EPYC), summing to 31 s.", "Its runs, timed or not, include those on the perfect crystal, and the semilocal search for the defect's structures."]}}